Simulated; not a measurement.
{"material": "C2/m Ta₂Te₃(20-1) on Imm2 Cu₂GeTe₃(010)", "family": "joints between two conductors", "design": {"substrate": "Cu2GeTe3", "film": "Ta2Te3", "fit": 1}, "method": "One abrupt interface between two stoichiometric slabs in vacuum, at 0 K, with the film strained to the substrate. Indices are on the axes of each space group's standard setting. Each crystal was relaxed beforehand in r²SCAN+rVV10 in VASP. The learned potential PET-MAD ranked its faces and endings, and with D3 chose the arrangement, and but for magnetic metals and some other magnets set the film's thinning and inner displacements and each slab's far face, which DFT holds as they are. r²SCAN+rVV10 in our DFT code (PAW, 480 eV, dipole correction) relaxed up to 6 Å on each side of the interface, and the same atoms of each slab alone, for up to three pairs of endings. The values are those of the pair with the highest work of separation less the cost of its two cuts, which is the potential's less what the bare slabs gain in DFT.", "check_against_measurements": {"summary": "The works were compared with published values for 30 pairs. The 6 pairs of solid elements, whose values rest on estimated surface energies, were 0.27 J/m² off (root mean square), but the 24 of a metal on a carbide, nitride or boride, mostly measured as liquid drops and then raised by 28% (the median by which the solid metals' calculated surface energies exceed their liquids' measured surface tensions), were 1.3 J/m² too high on average, and their differences hardly beat predicting none (1.15 against 1.26 J/m²). The work functions of 41 faces, nearly all of elements, were 0.31 eV off, and 0.11 eV too low on average. Works between other compounds, and the distance, are unchecked. About a fifth of the library was added after this comparison: most of its magnets, ordered alloys and semimetals, every crystal of over 24 atoms, and those with Pr, Nd or a noble gas.", "properties": {"work of separation": {"bar": "missed, with an error in a change of 1.18 J/m², against a bar of 0.45 and 1.44 for predicting no change", "least_change_taken_as_resolved": "1.45 J/m²"}, "contact potential": {"bar": "missed, with an error in a change of 0.41 eV, against a bar of 0.30 and 0.82 for predicting no change", "least_change_taken_as_resolved": "0.45 eV"}}}, "warnings": ["Nothing tests how far the two crystals would react in time, or whether this interface could be grown. Other faces, endings or oxygen contents can give very different values."], "substrate": {"formula": "Cu2GeTe3", "space_group": "Imm2", "lattice_lengths_A": [4.28, 12.592, 5.886], "face": "(010)", "cells_in_the_ending": 1, "outer_planes_before_relaxing": "CuTe, GeTe at 2.2 Å", "on_the_relaxed_bare_face": "each element's outermost atom lies at a depth of 0.0 Å for Te, 0.7 Å for Cu and 2.2 Å for Ge", "bare_work_function_eV": 4.68}, "film": {"formula": "Ta2Te3", "space_group": "C2/m", "lattice_lengths_A": [14.65, 3.519, 12.299], "face": "(20-1)", "cells_in_the_ending": 1, "outer_planes_before_relaxing": "Te, Te₂ at 0.8 Å, Ta at 1.9 Å, Ta at 2.3 Å", "on_the_relaxed_bare_face": "each element's outermost atom lies at a depth of 0.0 Å for Te and 1.9 Å for Ta", "note": "The lattice lengths are the unstrained crystal's, and the bare levels the strained film's.", "bare_work_function_eV": 4.86}, "fit": "4 cells of Ta₂Te₃(20-1) on 6 of Cu₂GeTe₃(010), with [1-32] along [001], in 151.2 Å² and 152 atoms; the film is strained by +5.0% and −0.4% in the plane and −1.4% along its normal", "values": {"work_of_separation_J_per_m2": 0.24, "shortest_distance_across_A": 2.83, "contact_potential_eV": 0.18}, "standard_errors": {}, "definitions": {"work_of_separation_J_per_m2": "The energy to part the interface into two relaxed slabs, with the film still strained.", "shortest_distance_across_A": "The shortest distance between an atom of the substrate and one of the film.", "contact_potential_eV": "The film's work function less the substrate's, on the bare faces that join."}, "search": ["the learned potential PET-MAD, with D3's dispersion, relaxed 32 placings, and has a work of separation of 0.28 J/m² for this one", "Cu₂GeTe₃ ends, before relaxing and in one cell of its face, in CuTe, GeTe at 2.2 Å", "Ta₂Te₃ ends, before relaxing and in one cell of its face, in Te, Te₂ at 0.8 Å, Ta at 1.9 Å, Ta at 2.3 Å"], "other_endings": [], "bonding": "shortest distance across 2.83 Å (Te–Cu, the film's atom first); contacts within 1.17 times their covalent radii and 0.7 Å of both atoms' shortest: Te–Cu 0.7 per nm² at 2.83 Å", "structure": {"cell_A": [[0.0, 11.772, 0.0], [-12.84, -5.886, 0.0], [0.0, 0.0, 40.32]], "symbols": "Te Cu Ge Te Cu Te Te Cu Ge Te Cu Te Te Cu Ge Te Cu Te Te Cu Ge Te Cu Te Te Cu Ge Te Cu Te Te Cu Ge Te Cu Te Te Cu Ge Te Cu Te Te Cu Ge Te Cu Te Te Cu Ge Te Cu Te Te Cu Ge Te Cu Te Te Cu Ge Te Cu Te Te Cu Ge Te Cu Te Te Te Te Ta Ta Ta Ta Te Te Te Te Te Te Ta Ta Ta Ta Te Te Te Te Te Te Ta Ta Ta Ta Te Te Te Te Te Te Ta Ta Ta Ta Te Te Te Te Te Te Ta Ta Ta Ta Te Te Te Te Te Te Ta Ta Ta Ta Te Te Te Te Te Te Ta Ta Ta Ta Te Te Te Te Te Te Ta Ta Ta Ta Te Te Te", "substrate_atoms": 72, "positions_from_the_learned_potential_A": [[-6.43, 4.37, 7.38], [-8.56, -0.4, 8.06], [-6.42, 3.13, 9.63], [-8.56, 1.5, 9.68], [-8.56, 0.02, 11.76], [-6.42, 4.54, 11.83], [-8.56, 1.6, 13.74], [-6.43, 2.97, 13.86], [-8.57, 0.16, 15.89], [-6.4, 4.48, 15.93], [-6.28, 2.56, 17.51], [-4.27, 1.24, 18.1], [-6.43, -1.52, 7.38], [-8.56, 5.49, 8.06], [-6.42, -2.75, 9.63], [-8.56, 7.38, 9.68], [-8.56, 5.9, 11.76], [-6.42, -1.35, 11.83], [-8.57, 7.48, 13.79], [-6.41, 8.82, 13.83], [-8.54, 6.14, 16.03], [-6.43, -1.5, 15.93], [-6.44, 8.53, 17.75], [-4.28, 7.34, 18.26], [-2.15, 4.37, 7.38], [-4.28, -0.4, 8.06], [-2.14, 3.13, 9.63], [-4.28, 1.5, 9.68], [-4.28, 0.02, 11.76], [-2.14, 4.54, 11.83], [-4.28, 1.61, 13.74], [-2.16, 3.03, 13.92], [-4.25, 0.1, 15.83], [-2.16, 4.35, 16.13], [-2.21, 2.73, 18.14], [-0.03, 1.43, 18.23], [-2.15, 10.25, 7.38], [-4.28, 5.49, 8.06], [-2.14, 9.02, 9.63], [-4.28, 7.38, 9.68], [-4.28, 5.9, 11.76], [-2.14, 10.42, 11.83], [-4.25, 7.46, 13.79], [-2.1, 8.8, 13.81], [-4.24, 6.08, 16.01], [-2.1, 10.29, 15.87], [-2.16, 8.54, 17.65], [-0.01, 7.41, 18.26], [-10.71, -1.52, 7.38], [-0.0, 11.37, 8.06], [-10.7, -2.75, 9.63], [-0.0, 1.5, 9.68], [-12.84, -5.87, 11.76], [-10.7, -1.35, 11.83], [-0.02, 1.64, 13.74], [-10.71, -2.9, 13.88], [-0.03, 0.27, 15.93], [-10.72, -1.48, 16.02], [-10.72, -3.26, 17.78], [-8.57, 7.32, 18.34], [-10.71, 4.37, 7.38], [-0.0, 5.49, 8.06], [-10.7, 3.13, 9.63], [-0.0, 7.38, 9.68], [-12.84, 0.02, 11.76], [-10.7, 4.54, 11.83], [-12.82, 1.53, 13.82], [-10.71, 2.96, 13.86], [-0.04, 6.05, 16.06], [-10.72, 4.54, 15.88], [-10.77, 2.69, 17.52], [-8.55, 1.63, 17.97], [-1.27, 8.24, 32.94], [-4.4, -1.26, 32.22], [-1.19, 4.13, 32.1], [-2.41, 6.55, 31.07], [-2.05, 9.7, 30.67], [-0.15, 2.12, 30.34], [-12.63, -0.62, 30.0], [-0.99, 7.68, 28.97], [-4.23, -1.64, 28.8], [-0.95, 3.61, 28.11], [-3.03, 7.87, 25.7], [-12.59, -4.62, 25.03], [-12.64, -0.63, 24.89], [-1.0, 7.69, 23.82], [-3.74, 9.4, 23.45], [-11.66, -2.67, 23.18], [-1.56, 4.96, 22.74], [-2.77, 7.36, 21.69], [-2.83, -0.42, 21.55], [-12.32, -1.2, 20.9], [-4.48, 6.77, 32.94], [-7.61, -2.74, 32.22], [-4.4, 2.66, 32.1], [-5.62, 5.08, 31.07], [-5.26, 8.22, 30.67], [-3.36, 0.65, 30.34], [-3.0, 3.8, 30.0], [-4.2, 6.21, 28.97], [-7.44, -3.11, 28.8], [-4.16, 2.14, 28.11], [-6.24, 6.4, 25.7], [-3.01, -0.03, 24.98], [-2.98, 3.81, 24.82], [-4.2, 6.23, 23.78], [-7.09, 7.85, 23.47], [-1.85, 1.82, 23.1], [-4.8, 3.52, 22.73], [-6.0, 5.89, 21.67], [-5.98, -2.03, 21.58], [-2.71, 3.31, 20.82], [-7.69, 5.3, 32.94], [-10.82, -4.21, 32.22], [-7.61, 1.19, 32.1], [-8.83, 3.61, 31.07], [-8.47, 6.75, 30.67], [-6.57, -0.82, 30.34], [-6.21, 2.33, 30.0], [-7.41, 4.73, 28.97], [-10.65, -4.58, 28.8], [-7.37, 0.67, 28.11], [-9.45, 4.92, 25.7], [-6.11, -1.67, 25.03], [-6.18, 2.34, 24.84], [-7.41, 4.76, 23.79], [-10.16, 6.44, 23.49], [-5.23, 0.27, 23.12], [-8.05, 2.01, 22.81], [-9.22, 4.42, 21.68], [-9.25, -3.36, 21.64], [-6.01, 1.83, 20.93], [-10.9, 3.83, 32.94], [-1.19, 0.21, 32.22], [-10.82, -0.28, 32.1], [-12.04, 2.13, 31.07], [-11.68, 5.28, 30.67], [-9.78, -2.29, 30.34], [-9.42, 0.86, 30.0], [-10.62, 3.26, 28.97], [-1.02, -0.17, 28.8], [-10.58, -0.8, 28.11], [-12.66, 3.45, 25.7], [-9.41, -3.01, 25.04], [-9.43, 0.85, 24.91], [-10.63, 3.27, 23.8], [-0.73, 10.79, 23.47], [-8.24, -1.14, 23.2], [-11.25, 0.54, 22.81], [-12.42, 2.93, 21.7], [-12.37, -5.0, 21.66], [-9.18, 0.25, 21.0]], "relaxed_positions_A": [[-6.43, 4.37, 7.38], [-8.56, -0.4, 8.06], [-6.42, 3.13, 9.63], [-8.56, 1.5, 9.68], [-8.56, 0.02, 11.76], [-6.42, 4.54, 11.83], [-8.57, 1.6, 13.73], [-6.43, 2.96, 13.83], [-8.57, 0.15, 15.9], [-6.41, 4.47, 15.9], [-6.28, 2.58, 17.48], [-4.26, 1.29, 18.1], [-6.43, -1.52, 7.38], [-8.56, 5.49, 8.06], [-6.42, -2.75, 9.63], [-8.56, 7.38, 9.68], [-8.56, 5.9, 11.76], [-6.42, -1.35, 11.83], [-8.56, 7.49, 13.76], [-6.41, 8.82, 13.82], [-8.55, 6.14, 16.01], [-6.42, -1.5, 15.93], [-6.45, 8.5, 17.7], [-4.3, 7.35, 18.24], [-2.15, 4.37, 7.38], [-4.28, -0.4, 8.06], [-2.14, 3.13, 9.63], [-4.28, 1.5, 9.68], [-4.28, 0.02, 11.76], [-2.14, 4.54, 11.83], [-4.28, 1.62, 13.72], [-2.16, 3.02, 13.92], [-4.24, 0.11, 15.83], [-2.18, 4.31, 16.14], [-2.17, 2.72, 18.2], [-0.02, 1.38, 18.26], [-2.15, 10.25, 7.38], [-4.28, 5.49, 8.06], [-2.14, 9.02, 9.63], [-4.28, 7.38, 9.68], [-4.28, 5.9, 11.76], [-2.14, 10.42, 11.83], [-4.25, 7.47, 13.76], [-2.1, 8.81, 13.8], [-4.25, 6.07, 15.99], [-2.11, 10.28, 15.88], [-2.17, 8.49, 17.61], [-0.01, 7.38, 18.23], [-10.71, -1.52, 7.38], [-0.0, 11.37, 8.06], [-10.7, -2.75, 9.63], [-0.0, 1.5, 9.68], [-12.84, -5.87, 11.76], [-10.7, -1.35, 11.83], [-0.02, 1.64, 13.72], [-10.71, -2.91, 13.86], [-0.04, 0.26, 15.93], [-10.73, -1.49, 15.99], [-10.73, -3.3, 17.71], [-8.58, 7.33, 18.33], [-10.71, 4.37, 7.38], [-0.0, 5.49, 8.06], [-10.7, 3.13, 9.63], [-0.0, 7.38, 9.68], [-12.84, 0.02, 11.76], [-10.7, 4.54, 11.83], [-12.82, 1.54, 13.79], [-10.71, 2.96, 13.84], [-0.06, 6.02, 16.02], [-10.74, 4.52, 15.89], [-10.77, 2.64, 17.49], [-8.54, 1.67, 17.96], [-1.25, 8.19, 32.99], [-4.38, -1.32, 32.27], [-1.18, 4.08, 32.15], [-2.4, 6.49, 31.12], [-2.04, 9.64, 30.72], [-0.14, 2.07, 30.39], [-12.61, -0.67, 30.04], [-0.98, 7.62, 29.02], [-4.22, -1.69, 28.85], [-0.94, 3.56, 28.16], [-3.02, 7.81, 25.75], [-12.58, -4.61, 25.08], [-12.61, -0.66, 25.0], [-0.98, 7.64, 23.84], [-3.79, 9.3, 23.52], [-11.58, -2.62, 23.27], [-1.54, 4.91, 22.86], [-2.79, 7.36, 21.74], [-2.8, -0.51, 21.66], [-12.31, -1.2, 20.99], [-4.46, 6.72, 32.99], [-7.59, -2.79, 32.27], [-4.39, 2.61, 32.15], [-5.61, 5.02, 31.12], [-5.25, 8.17, 30.72], [-3.35, 0.6, 30.39], [-2.98, 3.74, 30.04], [-4.19, 6.15, 29.02], [-7.43, -3.16, 28.85], [-4.15, 2.09, 28.16], [-6.23, 6.34, 25.75], [-2.94, -0.17, 25.05], [-2.96, 3.75, 24.94], [-4.19, 6.18, 23.82], [-6.99, 7.81, 23.53], [-1.95, 1.79, 23.2], [-4.75, 3.45, 22.85], [-6.02, 5.88, 21.73], [-6.02, -1.97, 21.68], [-2.69, 3.28, 20.92], [-7.67, 5.25, 32.99], [-10.8, -4.26, 32.27], [-7.6, 1.13, 32.15], [-8.82, 3.55, 31.12], [-8.46, 6.7, 30.72], [-6.56, -0.88, 30.39], [-6.19, 2.27, 30.04], [-7.4, 4.68, 29.02], [-10.64, -4.64, 28.85], [-7.36, 0.62, 28.16], [-9.44, 4.87, 25.75], [-6.13, -1.67, 25.07], [-6.16, 2.29, 24.95], [-7.4, 4.71, 23.83], [-10.21, 6.34, 23.54], [-5.16, 0.31, 23.22], [-8.02, 1.95, 22.9], [-9.22, 4.4, 21.74], [-9.22, -3.43, 21.73], [-5.98, 1.79, 21.02], [-10.88, 3.77, 32.99], [-1.17, 0.15, 32.27], [-10.81, -0.34, 32.15], [-12.03, 2.08, 31.12], [-11.67, 5.23, 30.72], [-9.77, -2.35, 30.39], [-9.4, 0.8, 30.04], [-10.61, 3.21, 29.02], [-1.01, -0.22, 28.85], [-10.57, -0.86, 28.16], [-12.65, 3.4, 25.75], [-9.35, -3.16, 25.1], [-9.39, 0.81, 25.01], [-10.61, 3.24, 23.84], [-0.6, 10.77, 23.53], [-8.36, -1.16, 23.29], [-11.21, 0.48, 22.92], [-12.43, 2.94, 21.75], [-12.42, -4.91, 21.73], [-9.16, 0.24, 21.06]], "largest_force_eV_per_A": 0.061}, "run_times": ["structure search with the learned potential PET-MAD and D3 (152 atoms): 262 s on 16 vCPUs (AMD EPYC).", "r²SCAN+rVV10 relaxation of a slab in our DFT code, 3 runs (72 to 152 atoms): 100 to 1,037 s each on 16 vCPUs (AMD EPYC, Intel Xeon).", "r²SCAN+rVV10 single point of a slab in our DFT code (152 atoms): 269 s on 60 vCPUs (AMD EPYC).", "r²SCAN+rVV10 single point of a slab in our DFT code, 2 runs (72 to 80 atoms): 155 to 194 s each on 16 vCPUs (AMD EPYC, Intel Xeon)."]}